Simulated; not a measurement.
{"series": "AlN with 4 Ca on cation sites and 4 Zr on cation sites, in a cell of 48 formula units, as a film", "what_changes": "the strain", "about": "These values are gathered from the members' own records, and the series may have further members that aren't given here. A pair of members is compared in the methods that have both. The methods disagree on it if two put it in opposite orders, each by more than any stated margin, and it's otherwise too close to tell if one is within that margin. Signs are counted likewise. A percentage is null where the mean size is within the margin. Agreement between methods doesn't show that they're right.", "quantities": [{"quantity": "the wurtzite phase's gap, in eV", "methods_and_checks": ["DFT, from structures that the learned potential PET-MAD proposed. Each semilocal functional has its own relaxations, and any other method is a single point on those of r²SCAN+rVV10. A film is a bulk cell, strained from its own composition's stress-free wurtzite phase. The gap counts a defect's level. The nearest checks against measurements follow. The HSE06 gap, against AlScN, AlBN, AlYN and ZnMgO films: 12% off on 13 values (mark 10%); the changes are 39% off; 7 of 8 go the right way. This missed our marks."], "members": [{"member": "-3%", "r²SCAN+rVV10": 2.62, "r²SCAN": 2.63, "PBEsol": 2.24, "LDA": 2.23, "HSE06": 3.42}, {"member": "-2%", "r²SCAN+rVV10": 2.63, "r²SCAN": 2.64, "PBEsol": 2.25, "LDA": 2.24, "HSE06": 3.44}, {"member": "-1%", "r²SCAN+rVV10": 2.63, "r²SCAN": 2.64, "PBEsol": 2.26, "LDA": 2.24, "HSE06": 3.46}, {"member": "0%", "r²SCAN+rVV10": 2.63, "r²SCAN": 2.65, "PBEsol": 2.26, "LDA": 2.24, "HSE06": 3.46}, {"member": "1%", "r²SCAN+rVV10": 2.63, "r²SCAN": 2.64, "PBEsol": 2.26, "LDA": 2.24, "HSE06": 3.45}, {"member": "2%", "r²SCAN+rVV10": 2.61, "r²SCAN": 2.62, "PBEsol": 2.24, "LDA": 2.21, "HSE06": 3.44}, {"member": "3%", "r²SCAN+rVV10": 2.59, "r²SCAN": 2.6, "PBEsol": 2.21, "LDA": 2.18, "HSE06": 3.41}], "agreement": {"margin": 0.03, "all methods": {"on_each_member's_sign": {"agree": 7, "disagree": 0}, "on_each_pair's_order": {"agree": 3, "disagree": 0, "too_close_to_tell": 18}}, "r²SCAN against r²SCAN+rVV10": {"on_each_member's_sign": {"agree": 7, "disagree": 0}, "on_each_pair's_order": {"agree": 4, "disagree": 0, "too_close_to_tell": 17}, "mean_difference": 0.0114, "mean_absolute_difference_as_percent_of_the_mean_size": 0.4, "mean_absolute_difference_in_changes_between_members_as_percent_of_their_mean_size": null}, "PBEsol against r²SCAN+rVV10": {"on_each_member's_sign": {"agree": 7, "disagree": 0}, "on_each_pair's_order": {"agree": 4, "disagree": 0, "too_close_to_tell": 17}, "mean_difference": -0.374, "mean_absolute_difference_as_percent_of_the_mean_size": 14.3, "mean_absolute_difference_in_changes_between_members_as_percent_of_their_mean_size": null}, "LDA against r²SCAN+rVV10": {"on_each_member's_sign": {"agree": 7, "disagree": 0}, "on_each_pair's_order": {"agree": 4, "disagree": 0, "too_close_to_tell": 17}, "mean_difference": -0.394, "mean_absolute_difference_as_percent_of_the_mean_size": 15.0, "mean_absolute_difference_in_changes_between_members_as_percent_of_their_mean_size": null}, "HSE06 against r²SCAN+rVV10": {"on_each_member's_sign": {"agree": 7, "disagree": 0}, "on_each_pair's_order": {"agree": 3, "disagree": 0, "too_close_to_tell": 18}, "mean_difference": 0.82, "mean_absolute_difference_as_percent_of_the_mean_size": 31.3, "mean_absolute_difference_in_changes_between_members_as_percent_of_their_mean_size": null}}}, {"quantity": "the barrier to uniform reversal by the layered hexagonal structure, in meV per formula unit", "methods_and_checks": ["DFT, from structures that the learned potential PET-MAD proposed. Each semilocal functional has its own relaxations, and any other method is a single point on those of r²SCAN+rVV10. A film is a bulk cell, strained from its own composition's stress-free wurtzite phase. A barrier is its top over the starting state, so it leaves out the larger climb from any lower structure on the way. Barriers have no measured values. The nearest checks against measurements follow, for r²SCAN+rVV10. The steepest slope of a uniform reversal's energy against its polarisation, in stress-free cells, against alloy films' coercive fields: 4.0 times as large on 9 values (mark 50%). This missed our marks. In clamped AlScN it's 6 times. Films switch by nuclei and moving walls. That slope's relative changes, against those of coercive fields: the changes are 39% off; 12 of 14 go the right way. This met our marks."], "members": [{"member": "-3%", "r²SCAN+rVV10": 582.2, "r²SCAN": 576.1, "PBEsol": 544.7, "LDA": 558.7, "HSE06": 574.3}, {"member": "-2%", "r²SCAN+rVV10": 507.7, "r²SCAN": 508.1, "PBEsol": 465.0, "LDA": 474.8, "HSE06": 500.2}, {"member": "-1%", "r²SCAN+rVV10": 432.9, "r²SCAN": 436.2, "PBEsol": 389.4, "LDA": 395.8, "HSE06": 426.7}, {"member": "0%", "r²SCAN+rVV10": 362.6, "r²SCAN": 367.8, "PBEsol": 319.7, "LDA": 323.2, "HSE06": 357.6}, {"member": "1%", "r²SCAN+rVV10": 297.6, "r²SCAN": 304.1, "PBEsol": 256.0, "LDA": 256.8, "HSE06": 293.6}, {"member": "2%", "r²SCAN+rVV10": 237.5, "r²SCAN": 245.0, "PBEsol": 197.8, "LDA": 196.4, "HSE06": 234.4}, {"member": "3%", "r²SCAN+rVV10": 181.8, "r²SCAN": 190.0, "PBEsol": 144.5, "LDA": 141.2, "HSE06": 179.5}], "agreement": {"margin": 2.0, "all methods": {"on_each_member's_sign": {"agree": 7, "disagree": 0}, "on_each_pair's_order": {"agree": 21, "disagree": 0}}, "r²SCAN against r²SCAN+rVV10": {"on_each_member's_sign": {"agree": 7, "disagree": 0}, "on_each_pair's_order": {"agree": 21, "disagree": 0}, "mean_difference": 3.57, "mean_absolute_difference_as_percent_of_the_mean_size": 1.4, "mean_absolute_difference_in_changes_between_members_as_percent_of_their_mean_size": 3.2}, "PBEsol against r²SCAN+rVV10": {"on_each_member's_sign": {"agree": 7, "disagree": 0}, "on_each_pair's_order": {"agree": 21, "disagree": 0}, "mean_difference": -40.7, "mean_absolute_difference_as_percent_of_the_mean_size": 11.0, "mean_absolute_difference_in_changes_between_members_as_percent_of_their_mean_size": 1.7}, "LDA against r²SCAN+rVV10": {"on_each_member's_sign": {"agree": 7, "disagree": 0}, "on_each_pair's_order": {"agree": 21, "disagree": 0}, "mean_difference": -36.5, "mean_absolute_difference_as_percent_of_the_mean_size": 9.8, "mean_absolute_difference_in_changes_between_members_as_percent_of_their_mean_size": 3.8}, "HSE06 against r²SCAN+rVV10": {"on_each_member's_sign": {"agree": 7, "disagree": 0}, "on_each_pair's_order": {"agree": 21, "disagree": 0}, "mean_difference": -5.14, "mean_absolute_difference_as_percent_of_the_mean_size": 1.4, "mean_absolute_difference_in_changes_between_members_as_percent_of_their_mean_size": 1.5}}}, {"quantity": "the barrier on the lowest free path found, in meV per formula unit", "methods_and_checks": ["DFT, from structures that the learned potential PET-MAD proposed. Each semilocal functional has its own relaxations, and any other method is a single point on those of r²SCAN+rVV10. A film is a bulk cell, strained from its own composition's stress-free wurtzite phase. A barrier is its top over the starting state, so it leaves out the larger climb from any lower structure on the way. On a free path the rows of atoms needn't reverse in step, so its barrier depends on the cell's size. The main method is r²SCAN+rVV10. The other methods have only the saddle that is highest in the main one. Barriers have no measured values. The nearest checks against measurements follow, for r²SCAN+rVV10. The steepest slope of a uniform reversal's energy against its polarisation, in stress-free cells, against alloy films' coercive fields: 4.0 times as large on 9 values (mark 50%). This missed our marks. In clamped AlScN it's 6 times. Films switch by nuclei and moving walls. That slope's relative changes, against those of coercive fields: the changes are 39% off; 12 of 14 go the right way. This met our marks."]}, {"quantity": "the polarisation that reverses by the layered hexagonal structure, in μC/cm²", "methods_and_checks": ["DFT, from structures that the learned potential PET-MAD proposed. Each semilocal functional has its own relaxations, and any other method is a single point on those of r²SCAN+rVV10. A film is a bulk cell, strained from its own composition's stress-free wurtzite phase. The nearest checks against measurements follow, for r²SCAN+rVV10. The polarisation, against the remanent one of AlScN, AlBN, AlYN, AlGdN, GaScN and ZnMgO films: 7% off on 15 values (mark 10%); the changes are 37% off; 6 of 6 go the right way. This met our marks."], "members": [{"member": "-3%", "r²SCAN+rVV10": 138.4, "r²SCAN": 138.0, "PBEsol": 137.7, "LDA": 139.9}, {"member": "-2%", "r²SCAN+rVV10": 133.0, "r²SCAN": 132.7, "PBEsol": 132.2, "LDA": 134.2}, {"member": "-1%", "r²SCAN+rVV10": 127.6, "r²SCAN": 127.4, "PBEsol": 126.6, "LDA": 128.4}, {"member": "0%", "r²SCAN+rVV10": 122.1, "r²SCAN": 122.0, "PBEsol": 121.0, "LDA": 122.4}, {"member": "1%", "r²SCAN+rVV10": 116.6, "r²SCAN": 116.7, "PBEsol": 115.2, "LDA": 116.3}, {"member": "2%", "r²SCAN+rVV10": 111.1, "r²SCAN": 111.3, "PBEsol": 109.1, "LDA": 110.0}, {"member": "3%", "r²SCAN+rVV10": 105.5, "r²SCAN": 106.0, "PBEsol": 103.0, "LDA": 103.7}], "agreement": {"margin": 0.3, "all methods": {"on_each_member's_sign": {"agree": 7, "disagree": 0}, "on_each_pair's_order": {"agree": 21, "disagree": 0}}, "r²SCAN against r²SCAN+rVV10": {"on_each_member's_sign": {"agree": 7, "disagree": 0}, "on_each_pair's_order": {"agree": 21, "disagree": 0}, "mean_difference": -0.0286, "mean_absolute_difference_as_percent_of_the_mean_size": 0.2, "mean_absolute_difference_in_changes_between_members_as_percent_of_their_mean_size": 2.6}, "PBEsol against r²SCAN+rVV10": {"on_each_member's_sign": {"agree": 7, "disagree": 0}, "on_each_pair's_order": {"agree": 21, "disagree": 0}, "mean_difference": -1.36, "mean_absolute_difference_as_percent_of_the_mean_size": 1.1, "mean_absolute_difference_in_changes_between_members_as_percent_of_their_mean_size": 5.3}, "LDA against r²SCAN+rVV10": {"on_each_member's_sign": {"agree": 7, "disagree": 0}, "on_each_pair's_order": {"agree": 21, "disagree": 0}, "mean_difference": 0.0857, "mean_absolute_difference_as_percent_of_the_mean_size": 0.8, "mean_absolute_difference_in_changes_between_members_as_percent_of_their_mean_size": 10.2}}}]}